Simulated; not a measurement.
{"formula": "Ba2Au3Bi5", "space_group": "Ibam", "property": "Bader charges", "method": {"name": "r²SCAN+rVV10, with Bader's analysis of the density", "program": "our DFT code", "known_error": "In our tests on over 100 crystals, our DFT code's and VASP's mean charges of an element differed by 0.01 e in the median, and by about 0.3 e at most, in perchlorates, where our DFT code's match a calculation with all the electrons."}, "notes": ["Sites are numbered by element in the order of the structure's list, and are given only where an element's atoms differ by 0.05 e or more.", "A Bader charge is not an oxidation state: in a salt it's usually smaller, and in an alloy it also counts how the atoms share the space.", "Our own script averages the atoms' charges, and gives any maximum of the density on a bond between two like atoms of a non-metal or metalloid to those atoms.", "Electrons between the atoms, as in an electride, count as an atom's unless the density has a maximum there.", "The values leave out spin–orbit coupling."], "structure": {"cell": {"a": 10.676, "b": 15.816, "c": 7.288}, "sites": [["Ba", "8j", 0.2376, 0.1172, 0], ["Au", "4a", 0, 0, 0.25], ["Au", "8j", 0.1231, 0.3858, 0], ["Bi", "4b", 0.5, 0, 0.25], ["Bi", "8g", 0, 0.2695, 0.25], ["Bi", "8j", 0.1162, 0.8848, 0]], "relaxed_in": "r²SCAN+rVV10", "starting_structure": "a calculated one from the Alexandria database"}, "values": {"mean_charges_e": {"Ba": 1.33, "Au": -0.81, "Bi": -0.05}, "charges_of_unlike_sites_e": {"Bi1": 0.1, "Bi2": -0.15, "Bi3": -0.02}, "mean_basin_volumes_Å3": {"Ba": 29.6, "Au": 28.6, "Bi": 32.5}}, "ground_state": {"method": "r²SCAN+rVV10", "program": "our DFT code", "energy_above_hull_meV_per_atom": 74, "magnetic_order": "none"}, "run_times": {"this_property": ["Our DFT code, r²SCAN+rVV10 single point with Bader charges (20 atoms, 160 k-points): 36 s on 16 vCPUs (Intel Xeon)."]}}